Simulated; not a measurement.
{"formula": "ZnInAlTeSe3", "space_group": "P1", "property": "phonon spectrum", "method": {"name": "harmonic phonons by finite displacements in r²SCAN+rVV10", "program": "The DFT code for the forces and phonopy 4.13 for the dynamical matrices, with our own scripts for the force constants, their interpolation and the sums", "known_error": "In our tests of r²SCAN on insulators without moments, the highest optical frequency at Γ, without any longitudinal shift, was typically 1.3% from the measured one (91 crystals) and the entropy at 298 K 1.2% (62), with nine in ten within about 6 and 4%, but one soft polar mode was 30% too low. Those tests had phonopy's usual interpolation, and not this one, which hasn't been tested against measurement. It's least sure for the softest sound waves, which it can make too stiff or too soft, and so for the displacements, above all in layers, chains or molecules."}, "notes": ["The force constants are from frozen waves at 8 distinct wavevectors, on a superlattice that is at least 11 Å across.", "The LO–TO splitting is from Born charges and ε∞ found by perturbation theory with r²SCAN.", "The optical frequencies at Γ are without the shift of the longitudinal modes.", "The sums over the modes are given whether or not the crystal survives to each temperature, and leave out anharmonicity and thermal expansion.", "An instability between the calculated wavevectors could be missed, as could a weak one to a uniform strain.", "The Debye temperature is that of a Debye spectrum with the same mean frequency, and can lie far from the usual one, which rests on the sound waves.", "Wavevectors q are in the reciprocal axes of the conventional cell.", "The values leave out spin–orbit coupling.", "The remaining notes are on the crystal's structure and ground state.", "The gap in r²SCAN+rVV10 is typically 20 to 30% too narrow, by our tests."], "structure": {"cell": {"a": 5.679, "b": 5.689, "c": 7, "alpha": 112.79, "beta": 113.14, "gamma": 90.7}, "sites": [["Zn", "1a", 0, 0, 0], ["In", "1a", 0.2275, 0.7398, 0.4872], ["Al", "1a", 0.4854, 0.516, 0.0021], ["Te", "1a", 0.6385, 0.1592, 0.73], ["Se", "1a", 0.1011, 0.6071, 0.7556], ["Se", "1a", 0.3877, 0.3604, 0.2429], ["Se", "1a", 0.8361, 0.891, 0.2421]], "relaxed_in": "r²SCAN+rVV10", "starting_structure": "a calculated one from the Open Quantum Materials Database"}, "values": {"has_imaginary_modes": false, "highest_frequency_cm-1": 373, "optical_frequencies_at_gamma_cm-1": [68, 69, 89, 91, 101, 105, 130, 165, 177, 181, 186, 195, 203, 207, 209, 321, 336, 357], "highest_longitudinal_frequency_at_gamma_cm-1": 373, "frequencies_at_zone_boundary_cm-1": {"q = (1/2, 1/2, 0)": [37, 49, 52, 57, 62, 68, 86, 96, 111, 149, 168, 174, 180, 186, 196, 202, 209, 215, 325, 350, 361], "q = (1/2, 1/2, 1/2)": [40, 46, 52, 54, 59, 71, 83, 105, 106, 154, 165, 170, 180, 184, 197, 204, 210, 216, 333, 340, 362], "q = (0, 1/2, 1/2)": [42, 53, 67, 69, 78, 83, 94, 98, 106, 135, 149, 166, 180, 190, 197, 201, 212, 221, 324, 345, 357], "q = (1/2, 0, 0)": [44, 56, 64, 68, 77, 83, 92, 100, 106, 135, 149, 166, 180, 192, 197, 203, 213, 218, 325, 343, 356], "q = (0, 1/2, 0)": [44, 57, 64, 67, 78, 85, 92, 98, 107, 134, 147, 169, 179, 192, 198, 205, 213, 214, 333, 345, 349], "q = (1/2, 0, 1/2)": [44, 52, 69, 72, 77, 82, 88, 102, 107, 136, 146, 167, 181, 191, 197, 201, 212, 220, 325, 348, 354], "q = (0, 0, 1/2)": [49, 49, 58, 58, 72, 78, 85, 92, 94, 131, 165, 174, 182, 189, 196, 205, 209, 219, 331, 343, 371]}, "dispersion_cm-1": {"(ζ, 0, 0)": {"ζ = 0": [0, 0, 0, 68, 69, 89, 91, 102, 107, 130, 166, 177, 185, 190, 199, 203, 209, 213, 322, 346, 367], "ζ = 1/8*": [16, 21, 27, 69, 71, 84, 93, 100, 106, 130, 164, 177, 184, 190, 199, 202, 210, 214, 322, 346, 365], "ζ = 1/4*": [30, 40, 51, 70, 72, 83, 92, 97, 106, 131, 160, 173, 182, 190, 199, 201, 211, 216, 324, 345, 361], "ζ = 3/8*": [40, 52, 61, 71, 74, 83, 92, 98, 106, 133, 154, 168, 181, 191, 198, 202, 212, 218, 325, 344, 358], "ζ = 1/2": [44, 56, 64, 68, 77, 83, 92, 100, 106, 135, 149, 166, 180, 192, 197, 203, 213, 218, 325, 343, 356]}, "(0, ζ, 0)": {"ζ = 0": [0, 0, 0, 68, 69, 89, 91, 103, 106, 130, 165, 178, 182, 189, 199, 204, 209, 213, 333, 345, 357], "ζ = 1/8*": [16, 21, 27, 69, 71, 87, 90, 103, 105, 130, 164, 177, 181, 191, 199, 204, 210, 213, 333, 346, 355], "ζ = 1/4*": [30, 40, 50, 68, 74, 84, 89, 100, 106, 131, 159, 173, 180, 194, 198, 203, 211, 213, 334, 346, 352], "ζ = 3/8*": [41, 53, 60, 69, 75, 84, 91, 98, 107, 132, 152, 170, 179, 193, 198, 204, 213, 214, 333, 346, 349], "ζ = 1/2": [44, 57, 64, 67, 78, 85, 92, 98, 107, 134, 147, 169, 179, 192, 198, 205, 213, 214, 333, 345, 349]}, "(0, 0, ζ)": {"ζ = 0": [0, 0, 0, 68, 69, 89, 92, 102, 112, 130, 165, 178, 181, 186, 199, 204, 207, 219, 323, 336, 371], "ζ = 1/8*": [15, 16, 25, 67, 69, 88, 90, 100, 109, 131, 166, 176, 181, 186, 197, 205, 207, 219, 324, 337, 371], "ζ = 1/4*": [30, 31, 48, 65, 67, 83, 87, 97, 104, 133, 167, 174, 182, 187, 196, 206, 208, 219, 327, 340, 371], "ζ = 3/8*": [42, 43, 61, 62, 66, 79, 84, 94, 97, 132, 166, 174, 182, 188, 196, 206, 209, 219, 330, 342, 371], "ζ = 1/2": [49, 49, 58, 58, 72, 78, 85, 92, 94, 131, 165, 174, 182, 189, 196, 205, 209, 219, 331, 343, 371]}}, "density_of_states": {"bin_width_cm-1": 20, "percent_of_modes": [0, 2, 11, 13, 12, 5, 3, 4, 7, 14, 14, 0, 0, 0, 0, 0, 5, 8, 1]}, "mean_frequency_cm-1": 159, "mean_frequency_by_element_cm-1": {"Zn": 139, "In": 124, "Al": 303, "Te": 112, "Se": 146}, "debye_temperature_of_the_mean_frequency_K": 306, "widest_gap_cm-1": 99, "branch_groups": [{"branches": 9, "range_cm-1": [0, 116], "kinetic_energy_percent": {"Se": 43, "Te": 20, "In": 19, "Zn": 14}}, {"branches": 9, "range_cm-1": [130, 222], "kinetic_energy_percent": {"Se": 53, "Zn": 19, "In": 15, "Te": 13}}, {"branches": 3, "range_cm-1": [321, 373], "kinetic_energy_percent": {"Al": 84, "Se": 13}}], "zero_point_energy_meV_per_atom": 29.7, "vibrational_free_energy_meV_per_atom": {"50 K": 29, "100 K": 23, "200 K": 1, "298 K": -32, "600 K": -178, "1000 K": -429}, "vibrational_entropy_J_per_K_mol_atoms": {"50 K": 5.6, "100 K": 14.5, "200 K": 28.0, "298 K": 37.0, "600 K": 53.9, "1000 K": 66.5}, "isochoric_heat_capacity_J_per_K_mol_atoms": {"50 K": 9.1, "100 K": 16.5, "200 K": 21.8, "298 K": 23.4, "600 K": 24.5, "1000 K": 24.8}, "isochoric_specific_heat_at_298_K_J_per_g_K": 0.287, "mean_on_site_force_constant_N_per_m": {"Zn": 89, "In": 139, "Al": 160, "Te": 123, "Se": 123}, "rms_displacement_along_one_axis_at_298_K_Å": {"Zn": 0.122, "In": 0.114, "Al": 0.106, "Te": 0.106, "Se": 0.108}, "rms_displacement_along_one_axis_at_0_K_Å": {"Zn": 0.05, "In": 0.042, "Al": 0.053, "Te": 0.04, "Se": 0.045}, "rms_displacement_by_axis_at_298_K_Å": {"Zn": {"a": 0.121, "b": 0.119, "c": 0.122}, "In": {"a": 0.118, "b": 0.118, "c": 0.106}, "Al": {"a": 0.105, "b": 0.106, "c": 0.105}, "Te": {"a": 0.104, "b": 0.106, "c": 0.109}, "Se": {"a": 0.107, "b": 0.107, "c": 0.105}}}, "ground_state": {"method": "r²SCAN+rVV10", "program": "dft", "energy_above_hull_meV_per_atom": 33, "magnetic_order": "none"}, "notes_on_the_results": {"notes": ["For the interpolation, each force constant, apart from the dipoles' part, which is summed by Ewald's method, is shared among its pair's periodic images, with weights that fall as the seventh power of their distance, and the shares are then adjusted to meet Born and Huang's conditions of rotational invariance and zero stress. That leaves the modes at the superlattice's own wavevectors as they were calculated.", "The zone's boundary is listed only where a wave doubles the cell. The softest mode there has 34% of its kinetic energy on In, 29% on Te and 25% on Se. In moves furthest.", "The dispersion's lines are in the reciprocal axes of the conventional cell, and run from Γ up to the wave that doubles the primitive cell. A point with * is interpolated, which is least sure for the lowest branches, and can make a real mode imaginary, or an imaginary one real. At ζ = 0 the longitudinal modes have their shift for that direction."]}, "run_times": {"this_property": ["r²SCAN+rVV10 single point, 190 runs: from 9 s (7 atoms, 192 k-points) to 37 s (14 atoms, 96 k-points) on 16 vCPUs, summing to 68 min.", "r²SCAN DFPT permittivity and Born charges with their ground state (7 atoms, 96 k-points, 294-point k-mesh for the density and further k-points of its own for the field's response): 2.1 min on 16 vCPUs (AMD EPYC).", "phonopy, phonon spectrum and thermal properties from given force constants (7 atoms): 3 s on 4 vCPUs (AMD EPYC).", "phonopy, phonon spectrum and thermal properties from given force constants (7 atoms): 9 s on 1 vCPU (Intel Xeon).", "phonopy, phonon density of states from given force constants (7 atoms): 3 s on 1 vCPU (Intel Xeon).", "phonopy, phonon dispersion from given force constants (7 atoms): 1 s on 1 vCPU (Intel Xeon).", "Together these used 19 vCPU-hours."]}}